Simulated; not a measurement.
{"formula": "Al2O3", "space_group": "C2/m", "property": "quasiparticle band gap", "method": {"name": "G₀W₀ from r²SCAN, without phonons or spin–orbit coupling", "program": "dft", "known_error": "In our tests on 11 crystals to which it gave over 7 eV, G₀W₀ from r²SCAN missed the measured band gap by 0.45 eV on average and by up to 0.9, and was too wide in all five oxides and too narrow in three of four fluorides."}, "notes": ["Excitons absorb light below this gap: by some tens of meV in a covalent semiconductor, by up to several tenths of an eV in an oxide, and by 1 to 4 eV where molecular ions or separate groups, such as NO₂⁻ or VO₄³⁻, hold them.", "The DFT code gives the quasiparticle levels, and our own scripts extrapolate them in plane waves and k-points and interpolate them onto a denser mesh of k-points.", "Coordinates of k are in the reciprocal axes of the conventional cell.", "The remaining notes are on the crystal's structure and ground state.", "A real form can lie above another if it is made at high pressure or temperature. DFT can also misrank two forms, as r²SCAN puts rutile above anatase, and hcp Co above bcc."], "structure": {"cell": {"a": 11.809, "b": 2.91, "c": 5.62, "beta": 104.05}, "sites": [["Al", "4i", 0.0904, 0, 0.2957], ["Al", "4i", 0.342, 0, 0.1828], ["O", "4i", 0.1606, 0, 0.6089], ["O", "4i", 0.1735, 0, 0.067], ["O", "4i", 0.4952, 0, 0.7573]], "relaxed_in": "r²SCAN", "starting_structure": "a measured one from the Crystallography Open Database"}, "values": {"band_gap_eV": 8.07, "gap_type": "indirect", "valence_top_at": "zone-boundary point k = (1, 0, −0.5)", "conduction_bottom_at": "Γ", "least_direct_gap_eV": 8.44, "least_direct_gap_at": "Γ", "numerical_error_eV": 0.09, "quasiparticle_weight_at_valence_top": 0.81, "quasiparticle_weight_at_conduction_bottom": 0.86, "gap_between_the_same_states_in_r²SCAN_eV": 5.55, "gap_between_the_same_states_with_bare_exchange_eV": 15.5}, "measured": ["Measured: band gap 7.4 eV (θ).", "Measured on Al2O3 (α, R-3c): band gap 8.8 eV (300 K).", "Measured on Al2O3 (α, R-3c): band gap 8.7 eV (single crystal).", "Measured on Al2O3 (hR10, R-3c): band gap 8.7 eV (ceramic, >99% purity)."], "ground_state": {"method": "r²SCAN", "program": "dft", "energy_above_hull_meV_per_atom": 21, "band_gap_eV": 5.55, "magnetic_order": "none"}, "notes_on_the_results": {"notes": ["On 80 k-points, with the screening and the empty bands cut off at 100 eV, G₀W₀'s gap is an unconverged 7.57 eV. Extrapolating the mesh, from 48 and 80 points, changes that by −0.03 eV. Extrapolating the basis, by runs with harder PAW files and cutoffs of up to 260 eV on a coarser mesh, and by a remainder that is fitted to higher cutoffs in small cells, changes it by +0.53 eV. The numerical error is about ±0.09 eV, mostly from the basis.", "The remaining notes are on the crystal's structure and ground state.", "The crystal lies 21 meV per atom above another structure of this formula, a measured one (COD 2300448) in space group R-3c."]}, "run_times": {"this_property": ["G₀W₀@r²SCAN quasiparticle energies with their ground state, 6 runs (10 atoms): from 6 s (6 k-points, 237 bands, 100 eV screening cutoff) to 23 s (80 k-points, 237 bands, 100 eV screening cutoff) on 4 vCPUs, summing to 81 s.", "r²SCAN single point with band energies (10 atoms, 96 k-points, bands at 36 k-points): 6 s on 4 vCPUs (AMD EPYC).", "Together these used 5.8 vCPU-minutes."]}}